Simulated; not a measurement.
{"formula": "In2MoTeO8", "space_group": "Cmmm", "property": "orbital make-up of the electronic states", "method": {"name": "r²SCAN, with Löwdin's projections of the states", "program": "our DFT code", "known_error": "In our tests on 61 crystals, our DFT code and VASP agreed within 0.05 eV on a centre and 1 point on a share nine times in ten, but another choice of orbitals often changes a share by 10 to 60% of itself, and typically moves a centre by 0.1 eV, or by 0.3 for an early metal's d and 0.7 for a metal's p."}, "notes": ["Our DFT code projects the states on free atoms' orbitals, made orthogonal by Löwdin's method, and our own script averages over energy, so counts and shares are approximate.", "A shell's centre is the mean energy of the middle 80% of its filled states, over all its element's atoms, and its marks are the means around their 10% and 90% points. Its count includes its share of the bonds, so a formally empty shell has one too.", "What a shell has below the lowest energy that is counted, as in the 2s bands of N, O and F, is left out, so its count can be short.", "Energies are from the Fermi level, and states are counted down to −12 eV, or −17 for In 5s and Te 5s. A shell may have gaps between its marks, so its centre is a mean and needn't be a level. Weight in a distant band can pull a mark far out, and the centre too.", "Densities of states are of both spins, and are converged to about 5%, except beside narrow peaks and in dips. Those at the Fermi level are averaged over about 0.1 eV, so beside a steep edge they take in its tail.", "The rest of the states lies in shells that aren't named, such as most elements' outer s, or in no orbital, as between the atoms. Most metals' empty p shells aren't projected on, so their neighbours' counts and shares take in part of that weight.", "These states are calculated without spin–orbit coupling, which would split In 5p and Te 5p."], "caution": "The crystal's structure or ground state is in some doubt; see the notes after the results.", "values": {"filled_shells": {"In 5s": {"electrons_per_atom": 0.5, "centre_eV": -7.37, "lower_mark_eV": -8.9, "upper_mark_eV": -4.9}, "In 5p": {"electrons_per_atom": 0.7, "centre_eV": -5.74, "lower_mark_eV": -8.0, "upper_mark_eV": -3.8}, "Mo 4d": {"electrons_per_atom": 3.6, "centre_eV": -4.84, "lower_mark_eV": -7.8, "upper_mark_eV": -0.5}, "Te 5s": {"electrons_per_atom": 1.2, "centre_eV": -10.03, "lower_mark_eV": -13.2, "upper_mark_eV": -1.0}, "Te 5p": {"electrons_per_atom": 1.5, "centre_eV": -7.36, "lower_mark_eV": -8.5, "upper_mark_eV": -4.7}, "O 2p": {"electrons_per_atom": 4.9, "centre_eV": -4.73, "lower_mark_eV": -7.6, "upper_mark_eV": -3.0}}, "states_at_the_fermi_level_per_eV_per_atom": 0.038, "mean_states_per_eV_per_atom_in_ranges_from_the_fermi_level": {"−1.5 to 0 eV": 0.1, "−0.3 to 0 eV": 0.08, "0 to 0.3 eV": 0.039, "0 to 1.5 eV": 0.31}, "shares_at_the_fermi_level_percent": {"Mo 4d": 52, "O 2p": 26, "Te 5s": 10, "Te 5p": 5, "In 5s": 2, "In 5p": 1, "the rest": 4}, "states_at_the_fermi_level_per_eV_per_atom_of_its_element": {"In 5s": 0.004, "In 5p": 0.003, "Mo 4d": 0.24, "Te 5s": 0.046, "Te 5p": 0.022, "O 2p": 0.015}}, "structure": {"cell": {"a": 6.697, "b": 6.885, "c": 6.438}, "sites": [["In", "4k", 0, 0, 0.247], ["Mo", "2b", 0.5, 0, 0], ["Te", "2c", 0.5, 0, 0.5], ["O", "4g", 0.2154, 0, 0], ["O", "4h", 0.203, 0, 0.5], ["O", "8n", 0, 0.3183, 0.243]], "relaxed_in": "r²SCAN", "starting_structure": "a calculated one from the Alexandria database"}, "ground_state": {"method": "r²SCAN", "program": "our DFT code", "energy_above_hull_meV_per_atom": 91, "magnetic_order": "none"}, "notes_on_the_results": {"notes": ["Within 1.5 eV of the Fermi level the density of states, per eV and atom and averaged over about 0.1 eV, is highest (0.83) at +1.20 eV. It stays above half of that from +0.98 to +1.33 eV. Within 1.5 eV of the Fermi level it is lowest (0.025) at +0.05 eV.", "The remaining notes are on the crystal's structure and ground state.", "The ground state's bands, in r²SCAN, touch or overlap only slightly, and that functional can close a real gap."]}, "run_times": {"this_property": ["Our DFT code, r²SCAN single point with density of states (12 atoms, 384 k-points, 1,960-point k-mesh for the density of states): 21 s on 16 vCPUs (AMD EPYC)."]}}